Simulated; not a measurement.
{"material": "amorphous Ti₀.₉Y₀.₁O₁.₉₅ on GaN", "family": "amorphous insulators on GaN and silicon carbide", "design": {"channel": "GaN", "host": "Ti", "guest": "Y", "share": 0.1, "nitrogen": 0}, "what": "one cell of amorphous Ti₀.₉Y₀.₁O₁.₉₅", "formula": "Ti32Y4O70", "method": "Quenched from the melt with the learned potential PET-MAD, which also gave the vibrations, and relaxed with its cell in r²SCAN (our DFT code). The gap with vibrations is from one snapshot, so its difference from the gap at rest is noisy. A gap is at Γ. It passes over one filled level for every 20 anions, and up to as many empty ones that are spread over fewer than ten atoms. Our DFT code is version 0.2.0, and VASP is version 6.6.1, in our patched build r10. PET-MAD gives forces in two ways, as the gradient of its energy and by a quicker direct prediction, which needn't agree with it. This cell was quenched with the gradient, and the glasses in the method's own check against measurements with the direct forces. The optical permittivity is from r²SCAN in VASP.", "check_against_measurements": {"summary": "Barriers for holes were compared with 18 photoemission values from three groups, mostly of simple oxides on GaN. A change of insulator within one group's values was 0.63 eV off, against 1.03 eV for predicting no change, but among the metal oxides alone it was hardly better than predicting no change. Barriers for electrons failed the same check (1.6 eV off, no better than no change), and oxynitrides, the interface's own dipole and the other properties are unchecked.", "properties": {"barrier for holes": {"bar": "missed, with an error in a change of 0.63 eV, where 0.5 was allowed and predicting no change gives 1.03", "least_change_taken_as_resolved": "0.65 eV"}}, "failed": {"barrier for electrons": "an error in a change of 1.63 eV, against a bar of 0.50 and 1.60 for predicting no change"}}, "known_limit": "Against 12 measured cases on GaN and SiC, ten of this method's conduction edges were within about 0.8 eV, as often high as low. MgO's was about 3 eV too low, and that of an oxide of Al and Ti 1.5 eV too high. So a change in the barrier for electrons between insulators was no better than predicting none.", "caveats": ["By our own rule, a cell is partly crystallised if its cations' strongest Bragg peak is over half a perfect crystal's. Glassy ones have 0.15 to 0.4 of it, and some lie between.", "The hybrid's gaps of these glasses can miss those of real films by about 2 eV either way. Silica's is 9.9 eV against a measured 8.9 (Afanas'ev and Stesmans, 2000), and MgO's barriers on GaN are 2.3 eV for holes and 0.1 for electrons, against a measured 1.2 and 2.8 (Supardan and colleagues, 2019)."], "quench_ps": 14.7, "partly_crystallised": false, "density_g_cm3": 3.422, "optical_permittivity_zz": 4.293, "gap_ev": {"r2scan": 3.533, "hse06": 4.726, "dielectric_dependent_pbe0": 5.332, "dielectric_dependent_pbe0_with_vibrations": 4.795}, "cations": {"Ti": {"anions_around": 5.188, "median_bond_angstrom": 1.916}, "Y": {"anions_around": 7.25, "median_bond_angstrom": 2.377}}, "largest_force_left_ev_angstrom": 0.03, "structure_from_learned_potential": {"lattice_angstrom": [[11.335, 0.0, 0.0], [0.0, 11.335, 0.0], [0.0, 0.0, 11.335]], "sites_fractional": [["O", 0.7764, 0.3686, 0.1058], ["Y", 0.5779, 0.9691, 0.5889], ["O", 0.1951, 0.4259, 0.0777], ["O", 0.1602, 0.2091, 0.2457], ["Ti", 0.8407, 0.0722, 0.4149], ["Ti", 0.2103, 0.3631, 0.6222], ["Ti", 0.9921, 0.4645, 0.4981], ["Ti", 0.4978, 0.3064, 0.4686], ["Ti", 0.4111, 0.1865, 0.9606], ["Ti", 0.7403, 0.4191, 0.6352], ["O", 0.117, 0.8021, 0.3957], ["O", 0.1829, 0.6134, 0.2473], ["O", 0.1612, 0.3899, 0.7709], ["O", 0.8557, 0.561, 0.9602], ["O", 0.4071, 0.1727, 0.7932], ["O", 0.1473, 0.6545, 0.9854], ["O", 0.3252, 0.5724, 0.7743], ["Ti", 0.2376, 0.5784, 0.1024], ["O", 0.4994, 0.8751, 0.4353], ["O", 0.5103, 0.6409, 0.64], ["O", 0.3158, 0.8144, 0.8007], ["O", 0.9381, 0.9592, 0.324], ["O", 0.0405, 0.3206, 0.5857], ["Ti", 0.0559, 0.0585, 0.8788], ["O", 0.6545, 0.5737, 0.3253], ["O", 0.6209, 0.4075, 0.9036], ["O", 0.0231, 0.3885, 0.3636], ["O", 0.0397, 0.133, 0.4203], ["O", 0.3234, 0.2026, 0.1081], ["O", 0.5125, 0.1564, 0.5584], ["O", 0.3221, 0.6723, 0.4496], ["O", 0.7184, 0.8804, 0.2209], ["Ti", 0.4275, 0.6848, 0.7767], ["Ti", 0.8613, 0.6193, 0.8181], ["Ti", 0.9107, 0.4333, 0.0612], ["O", 0.9653, 0.5157, 0.7256], ["O", 0.1158, 0.9795, 0.5616], ["O", 0.1735, 0.7507, 0.6325], ["O", 0.5318, 0.7652, 0.2411], ["Ti", 0.822, 0.1384, 0.7708], ["O", 0.1101, 0.9122, 0.9763], ["Ti", 0.1651, 0.2696, 0.0938], ["O", 0.2341, 0.0053, 0.3217], ["O", 0.5496, 0.3915, 0.1192], ["O", 0.4661, 0.4572, 0.3801], ["O", 0.5046, 0.6382, 0.9109], ["O", 0.8994, 0.0141, 0.8637], ["Ti", 0.023, 0.7785, 0.9951], ["Ti", 0.2806, 0.8949, 0.9454], ["O", 0.6499, 0.6442, 0.0892], ["Y", 0.1416, 0.6051, 0.7779], ["Ti", 0.0236, 0.6484, 0.2658], ["Ti", 0.0484, 0.1403, 0.5818], ["O", 0.2077, 0.1881, 0.6167], ["O", 0.3556, 0.0254, 0.9639], ["Ti", 0.0034, 0.2514, 0.2918], ["Ti", 0.3737, 0.1618, 0.6443], ["O", 0.0353, 0.7835, 0.166], ["Ti", 0.6719, 0.2953, 0.9988], ["O", 0.7772, 0.7588, 0.7933], ["O", 0.835, 0.4536, 0.5105], ["Ti", 0.1045, 0.9588, 0.3935], ["Y", 0.7158, 0.9084, 0.8889], ["O", 0.0075, 0.1723, 0.7568], ["O", 0.8707, 0.8448, 0.0327], ["O", 0.6142, 0.2964, 0.3525], ["Ti", 0.4865, 0.4691, 0.9859], ["Ti", 0.9933, 0.3517, 0.7697], ["O", 0.3407, 0.7945, 0.0518], ["O", 0.769, 0.1996, 0.9093], ["Ti", 0.8787, 0.8579, 0.2006], ["O", 0.994, 0.7233, 0.8411], ["O", 0.8489, 0.1945, 0.3182], ["Ti", 0.4994, 0.738, 0.0604], ["Ti", 0.5838, 0.4292, 0.2754], ["O", 0.6896, 0.0145, 0.4154], ["Ti", 0.6878, 0.6978, 0.2251], ["Ti", 0.1766, 0.6745, 0.487], ["Ti", 0.3311, 0.1283, 0.2645], ["O", 0.8797, 0.1015, 0.5756], ["O", 0.5577, 0.1749, 0.0066], ["O", 0.3903, 0.3564, 0.9418], ["O", 0.4696, 0.0357, 0.2456], ["Ti", 0.6582, 0.7159, 0.6765], ["O", 0.9978, 0.2986, 0.1364], ["O", 0.5709, 0.8599, 0.0051], ["Ti", 0.5694, 0.9312, 0.3064], ["O", 0.3647, 0.9862, 0.6243], ["O", 0.1762, 0.9958, 0.7865], ["O", 0.8289, 0.3065, 0.716], ["O", 0.5686, 0.8367, 0.7444], ["Ti", 0.2343, 0.9072, 0.6697], ["O", 0.6784, 0.7692, 0.535], ["O", 0.6038, 0.3779, 0.5783], ["O", 0.0146, 0.6123, 0.4297], ["O", 0.8543, 0.7137, 0.267], ["O", 0.3988, 0.5715, 0.0957], ["O", 0.1167, 0.1637, 0.9766], ["O", 0.7329, 0.561, 0.7145], ["Y", 0.5075, 0.6662, 0.4411], ["O", 0.9755, 0.3693, 0.9204], ["O", 0.3758, 0.2236, 0.3757], ["O", 0.7022, 0.0412, 0.7356], ["O", 0.1591, 0.5133, 0.5651], ["O", 0.9694, 0.5376, 0.1696], ["O", 0.3679, 0.3339, 0.5956]]}, "structure_after_r2scan": {"lattice_angstrom": [[11.482, -0.039, -0.185], [-0.039, 11.147, -0.196], [-0.185, -0.196, 11.408]], "sites_fractional": [["O", 0.7818, 0.3709, 0.1043], ["Y", 0.5774, 0.9696, 0.5898], ["O", 0.1944, 0.4259, 0.0792], ["O", 0.1592, 0.1955, 0.2382], ["Ti", 0.8375, 0.0659, 0.4098], ["Ti", 0.2148, 0.3695, 0.6303], ["Ti", 0.9934, 0.4593, 0.4915], ["Ti", 0.4935, 0.3056, 0.475], ["Ti", 0.4126, 0.1881, 0.9647], ["Ti", 0.7467, 0.4196, 0.6314], ["O", 0.1136, 0.7961, 0.3929], ["O", 0.1875, 0.6198, 0.2485], ["O", 0.1601, 0.3972, 0.7758], ["O", 0.8647, 0.5672, 0.9645], ["O", 0.4157, 0.1778, 0.7966], ["O", 0.1505, 0.6608, 0.985], ["O", 0.3184, 0.564, 0.7477], ["Ti", 0.2369, 0.581, 0.1035], ["O", 0.4989, 0.8761, 0.4311], ["O", 0.5123, 0.6387, 0.6405], ["O", 0.3108, 0.8051, 0.7972], ["O", 0.9373, 0.9535, 0.3249], ["O", 0.0432, 0.3209, 0.5869], ["Ti", 0.0574, 0.0594, 0.8728], ["O", 0.6498, 0.5756, 0.3304], ["O", 0.6185, 0.4092, 0.9121], ["O", 0.0257, 0.3777, 0.3599], ["O", 0.0506, 0.1336, 0.417], ["O", 0.3258, 0.2029, 0.1113], ["O", 0.5075, 0.1571, 0.5598], ["O", 0.3214, 0.6832, 0.4708], ["O", 0.7181, 0.8774, 0.2256], ["Ti", 0.4219, 0.6753, 0.7702], ["Ti", 0.8622, 0.6236, 0.8235], ["Ti", 0.9156, 0.4297, 0.0583], ["O", 0.9659, 0.5192, 0.7316], ["O", 0.1226, 0.9809, 0.5555], ["O", 0.1571, 0.7524, 0.6318], ["O", 0.5317, 0.7663, 0.2361], ["Ti", 0.8249, 0.1422, 0.7741], ["O", 0.1139, 0.9185, 0.9779], ["Ti", 0.1683, 0.2669, 0.094], ["O", 0.2358, 0.9972, 0.3207], ["O", 0.5515, 0.39, 0.1251], ["O", 0.4617, 0.4598, 0.3851], ["O", 0.491, 0.6341, 0.9096], ["O", 0.9018, 0.0194, 0.8663], ["Ti", 0.0242, 0.7858, 0.9983], ["Ti", 0.2787, 0.8931, 0.9412], ["O", 0.6374, 0.6319, 0.0896], ["Y", 0.1401, 0.6138, 0.7794], ["Ti", 0.0294, 0.6511, 0.2654], ["Ti", 0.0513, 0.1425, 0.5763], ["O", 0.2104, 0.1931, 0.6271], ["O", 0.3537, 0.0268, 0.9549], ["Ti", 0.004, 0.2395, 0.2819], ["Ti", 0.3744, 0.1634, 0.6496], ["O", 0.0332, 0.7865, 0.1663], ["Ti", 0.6705, 0.2959, 0.0028], ["O", 0.7732, 0.7628, 0.8057], ["O", 0.8384, 0.4478, 0.5082], ["Ti", 0.1069, 0.9572, 0.3891], ["Y", 0.713, 0.921, 0.8924], ["O", 0.0079, 0.1707, 0.7522], ["O", 0.8721, 0.8549, 0.0328], ["O", 0.6072, 0.2941, 0.3594], ["Ti", 0.4879, 0.4718, 0.9943], ["Ti", 0.9967, 0.354, 0.7679], ["O", 0.3448, 0.8031, 0.0505], ["O", 0.7635, 0.1995, 0.9091], ["Ti", 0.8734, 0.8535, 0.1968], ["O", 0.9923, 0.7321, 0.8436], ["O", 0.8527, 0.1855, 0.3103], ["Ti", 0.4983, 0.742, 0.0596], ["Ti", 0.5761, 0.4268, 0.284], ["O", 0.686, 0.0163, 0.4175], ["Ti", 0.6842, 0.6915, 0.2247], ["Ti", 0.1739, 0.6726, 0.4891], ["Ti", 0.3278, 0.1235, 0.2626], ["O", 0.8874, 0.0987, 0.5636], ["O", 0.5585, 0.1703, 0.0106], ["O", 0.3886, 0.3588, 0.9483], ["O", 0.4666, 0.0334, 0.2443], ["Ti", 0.6557, 0.7197, 0.6842], ["O", 0.0001, 0.2907, 0.1299], ["O", 0.5774, 0.8594, 0.0075], ["Ti", 0.5682, 0.9321, 0.3062], ["O", 0.3647, 0.9853, 0.629], ["O", 0.1725, 0.9894, 0.7832], ["O", 0.8309, 0.3064, 0.7145], ["O", 0.57, 0.8444, 0.7491], ["Ti", 0.2329, 0.9056, 0.6655], ["O", 0.6732, 0.775, 0.5453], ["O", 0.6066, 0.3796, 0.5807], ["O", 0.0131, 0.6069, 0.4232], ["O", 0.8518, 0.7031, 0.2509], ["O", 0.3955, 0.5751, 0.0991], ["O", 0.1275, 0.1695, 0.9657], ["O", 0.7361, 0.563, 0.7144], ["Y", 0.5039, 0.6696, 0.4437], ["O", 0.9736, 0.3643, 0.9174], ["O", 0.3722, 0.2235, 0.3753], ["O", 0.7096, 0.0421, 0.7282], ["O", 0.1542, 0.5124, 0.5626], ["O", 0.9848, 0.5314, 0.1676], ["O", 0.3683, 0.337, 0.5974]]}, "run_times": ["r²SCAN and HSE06 on the channel's crystal in our DFT code (4 atoms): 11 s on 16 vCPUs (Intel Xeon).", "melt and quench of the insulator on the channel with PET-MAD, 10 runs (286 atoms): 1,001 to 1,907 s each on 16 vCPUs (AMD EPYC).", "r²SCAN relaxation of the stack in our DFT code, 10 runs (376 atoms): 337 to 769 s each on 16 vCPUs (AMD EPYC, Intel Xeon).", "melt, quench and vibrations of the glass with PET-MAD, on its energy's gradient, 6 runs (106 atoms): 2,043 to 2,252 s each on 4 vCPUs (Intel Xeon).", "r²SCAN relaxation of the glass in our DFT code, 6 runs (106 atoms): 168 to 491 s each on 16 vCPUs (AMD EPYC, Intel Xeon).", "levels of the glass in our DFT code, once with HSE06 and twice with dielectric-dependent PBE0, 6 runs (106 atoms): 276 to 435 s each on 16 vCPUs (AMD EPYC)."]}